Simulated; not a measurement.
{"formula": "La3CoAg2", "space_group": "Cmmm", "property": "pair of antisites", "of": {"defect": "two of Ag, Co and La on each other's sites", "charge": 0}, "method": {"name": "r²SCAN supercell, relaxed in a fixed cell", "program": "dft", "known_error": "It wasn't checked against measurement; in our tests larger cells changed it by up to 0.52 eV, and may change it by more where the two atoms aren't neighbours or leave their sites."}, "notes": ["An element's sites are numbered in the order in which the structure lists them.", "The remaining notes are on the crystal's structure and ground state.", "r²SCAN puts the magnetic metals Cr, Fe and Co too low in energy beside many of their compounds, so one that has been made can seem unstable, most of all where that element is among its competing phases."], "structure": {"cell": {"a": 5.164, "b": 16.027, "c": 3.864}, "sites": [["La", "2a", 0, 0, 0], ["La", "4j", 0, 0.3648, 0.5], ["Co", "2b", 0.5, 0, 0], ["Ag", "4i", 0, 0.2047, 0]], "relaxed_in": "r²SCAN", "starting_structure": "a calculated one from the Alexandria database"}, "values": {"energy_to_exchange_two_nearby_atoms_eV": null}, "ground_state": {"method": "r²SCAN", "program": "dft", "energy_above_hull_meV_per_atom": 66, "magnetic_order": "none"}, "notes_on_the_results": {"notes": ["Its energy isn't settled. Of the 24 atoms over 5.4 Å away, it moves 1 by more than the 0.5 Å that is allowed. The largest such move is Co's 0.54 Å, so the supercell may be too small for it, or the crystal unstable. The crystal itself has a lower form, into which the defect lets it relax. With both atoms back on their own sites, the supercell of 48 atoms relaxes to 19 meV per atom under the crystal, or 0.91 eV in all. There Co has moved furthest, by 1.70 Å, and to within 0.1 Å the space group is Cm. A pair that lies 1.92 eV above the cheapest fails a check. Of the 21 atoms over 5.7 Å away, it moves 7 by more than the 0.5 Å that is allowed. The largest such move is Ag's 0.88 Å, so the supercell may be too small for it, or the crystal unstable. The crystal itself has a lower form, into which the defect lets it relax. With both atoms back on their own sites, the supercell of 48 atoms relaxes to 34 meV per atom under the crystal, or 1.63 eV in all. There Ag has moved furthest, by 0.89 Å, and to within 0.1 Å the space group is Pmna. In a supercell of 48 atoms that repeats every 9.3 Å, the calculation gave 1.25 eV for the exchange of Ag–La2 (3.41 Å). The swap is set against the supercell relaxed without it, which lies 0.91 eV under the undistorted crystal. A lone swap's energy in this crystal may be very different, so nothing here counts as a value. A learned potential (PET-OMat) gave DFT its first guess. Co–La2 (2.90 Å) and Co–La1 (2.58 Å) don't count, since on relaxing one of the two atoms goes back to its own site."]}, "run_times": {"this_property": ["The learned potential PET-OMat, relaxations of a supercell with an antisite pair, 2 runs (48 atoms): 69 s (7 defect positions) and 74 s (4 defect positions) on 16 vCPUs (AMD EPYC).", "r²SCAN relaxation in a fixed cell, 16 runs (48 atoms, 16 k-points): from 2.0 min (11 steps) to 11 min (spin-polarised, 14 steps) on 16 vCPUs, summing to 76 min.", "r²SCAN single point, 21 runs (48 atoms): from 2.5 min (16 k-points, spin-polarised) to 26 min (120 k-points, spin-polarised) on 16 vCPUs, summing to 2.3 h.", "r²SCAN single point, 2 runs (6 atoms): 12 s (128 k-points) and 46 s (960 k-points) on 4 vCPUs (Intel Xeon).", "Together these used 58 vCPU-hours.", "Its runs, timed or not, include those on the perfect crystal."]}}